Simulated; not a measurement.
{"formula": "Ga5P3Se3", "space_group": "Pmm2", "property": "point defect", "of": {"defect": "Se on P's site", "site": ["P", "2g", 0, 0.1667, 0.2493]}, "method": {"name": "HSE06 supercell at one k-point, with the atoms held where r²SCAN left them after a search in PBEsol, and corrected for its size", "program": "VASP 6.6.1, with our DFT code for the band gap and the permittivities, and pydefect 0.10.1 for the correction"}, "notes": ["Charges from +1 to −1 were calculated, in a supercell of 55 atoms whose images lie 9.5 Å apart. There, at one mean-value k-point, away from Γ, VASP relaxed eleven defect structures with PBEsol, and then, with r²SCAN, the best at each charge that the defect held. A relaxation stops, often at its first step in the second functional, once it is predicted to gain under 4 meV more in the first or 8 meV in the second, and that gain is counted. One that runs out of steps may have up to 50 meV left. The size correction (after Kumagai and Oba) uses a static permittivity of 10.4 to 11.9 by axis. Of two sites it is on the one that is lowest at a charge of +1, by 0.05 eV in PBEsol. Its other charges were started only there, and on another site its levels may differ.", "Only the nearest neighbours are listed, so longer bonds may be left out.", "A shallow level's depth isn't the hybrid's own, since the model takes its mass and permittivity from the study in r²SCAN."], "values": {"host_band_gap_eV": 1.59, "stable_charges": [1, 0], "transition_levels": [{"charges": "+1/0", "above_valence_band_eV": 1.57, "below_conduction_band_eV": 0.03, "kind": "shallow donor"}]}, "structure": {"cell": {"a": 3.86, "b": 11.578, "c": 5.509}, "sites": [["Ga", "1a", 0, 0, 0], ["Ga", "2g", 0, 0.3365, 0.0084], ["Ga", "2h", 0.5, 0.1632, 0.4969], ["P", "1c", 0.5, 0, 0.7516], ["P", "2g", 0, 0.1667, 0.2493], ["Se", "1b", 0, 0.5, 0.2591], ["Se", "2h", 0.5, 0.3412, 0.7306]], "relaxed_in": "r²SCAN", "starting_structure": "a calculated one, made by putting other elements into a structure from the Materials Project or the Crystallography Open Database and relaxing it with the learned potential PET-OMat"}, "ground_state": {"method": "r²SCAN", "program": "our DFT code", "energy_above_hull_meV_per_atom": 6, "magnetic_order": "none"}, "notes_on_the_results": {"notes": ["VASP then ran HSE06 on three of the defect's structures and on the perfect cell, with the atoms held. Those are the states that were stable in r²SCAN or might become so, and the hybrid hasn't tested any other charge. The valence-band top is the perfect cell's highest level, moved by r²SCAN's step from its k-point to the true top, and the gap of 1.6 eV is HSE06's by our DFT code.", "As the Fermi level rises through the gap, the defect's charge goes from +1 to 0. (+1/0) is shallow: no deeper state of its electron was found, and a hydrogen-like model with a calculated band mass of 0.23 free-electron masses binds it by roughly 0.026 eV. No negative state was found to be stable in the gap (though the crossing (+1/−1) lies only 0.07 eV inside the conduction band).", "Counting from the valence-band top, the study from r²SCAN's energies, in the same gap, has (+1/−1) at 1.55 eV. Not all of that study's levels are settled.", "At a charge of +1, it has 4 Ga at 2.52 to 2.55 Å, where P had 4 Ga at 2.37 Å.", "The remaining notes are on the crystal's structure and ground state.", "At its size, the gap in r²SCAN is typically 20 to 40% too narrow, by our tests, and can be under half the real one."], "on_the_method": {"known_error": "This sort of defect wasn't checked systematically, but donors' levels deeper than 0.1 eV were 0.3 eV from measured ones on average, and anion vacancies' 0.5 eV."}}, "run_times": {"this_property": ["Our DFT code, r²SCAN single point (11 atoms, 32 k-points): 10 s on 4 vCPUs (AMD EPYC).", "Our DFT code, HSE06 single point with band energies (11 atoms, 64 k-points, bands at 4 k-points): 1.8 min on 16 vCPUs (AMD EPYC).", "Our DFT code, r²SCAN single point with band energies (11 atoms, 72 k-points, bands at 4 k-points): 13 s on 4 vCPUs (AMD EPYC).", "Our DFT code, r²SCAN DFPT Γ-point phonons, permittivity and Born charges with their ground state (11 atoms, 100 k-points, 384-point k-mesh for the density and further k-points of its own for the field's response): 87 s on 16 vCPUs (AMD EPYC).", "pydefect, finite-size charge corrections, 15 runs: 2 to 4 s each on 4 vCPUs (AMD EPYC), summing to 36 s.", "Its runs, timed or not, include those on the perfect crystal, and the semilocal search for the defect's structures."]}}